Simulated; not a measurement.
{"formula": "Rb2PtC2", "space_group": "P-3m1", "property": "surface energy and band edges", "of": {"face": "(1 0 -1 0)", "termination": "Rb, with PtC2 at 1.56 Å beneath it as cut"}, "method": {"name": "r²SCAN on a slab, with HSE06 for the band edges that are marked so", "program": "dft", "known_error": "In our tests on ten faces, ionisation energies were on average 0.4 eV off in HSE06 and 0.8 in r²SCAN, and up to 1.1 and 1.7 too low (MgO), and seven faces' affinities 0.3 and 0.4 eV off on average, and up to 0.9 and 1.2; the surface energy is untested."}, "notes": ["The band edges are the crystal's own, and leave out the face's states in the gap.", "The cut breaks 14.2 Rb–C (3.16 to 3.59 Å) bonds per nm², for the two new faces together.", "The slab is bare and stoichiometric. A learned potential (PET-OMat) chose its cut and starting positions, from which r²SCAN relaxed it, with its middle held. A reconstruction may have been missed.", "The remaining notes are on the crystal's structure and ground state.", "In an intermetallic compound, boride, carbide or silicide of a transition metal, the gap in r²SCAN can be too wide as well as too narrow.", "With spin–orbit coupling a gap in r²SCAN is usually too narrow, so it needn't be nearer the real one than the gap without."], "caution": "Some of these results are doubtful; see the notes after them.", "values": {"surface_energy_J_per_m2": 0.25, "ionisation_energy_eV": 1.76, "electron_affinity_eV": 0.52, "ionisation_energy_hse06_eV": 2.14, "electron_affinity_hse06_eV": 0.35, "filled_surface_states_above_valence_top_eV": 0.16, "tensile_surface_stress_averaged_over_directions_N_per_m": 0.3, "outer_atoms_move_out_from_slab_middle_A": {"Rb": -0.14}}, "structure": {"cell": {"a": 5.397, "c": 5.207}, "sites": [["Rb", "2d", "1/3", "2/3", 0.281], ["Pt", "1a", 0, 0, 0], ["C", "2c", 0, 0, 0.3784]], "relaxed_in": "r²SCAN", "starting_structure": "a measured one from the Crystallography Open Database", "slab": {"atoms": 25, "thickness_A": 23.4, "surface_cell": {"a": 5.21, "b": 5.4, "gamma": 90.0}}}, "ground_state": {"method": "r²SCAN", "program": "dft", "energy_above_hull_meV_per_atom": 0, "magnetic_order": "none"}, "notes_on_the_results": {"notes": ["The ionisation energy lies outside the usual range, so it may be wrong.", "The values leave out spin–orbit coupling, which takes the crystal's gap from 1.24 to 0.92 eV, and can move both band edges."]}, "run_times": {"this_property": ["The learned potential PET-OMat, first guess at the structure, which DFT may not use (5 atoms): 12 s on 4 vCPUs (AMD EPYC).", "The learned potential PET-OMat, screening and relaxations of candidate slabs, 3 runs (at most 128 atoms): from 53 s (1 face) to 3.2 min (12 faces) on 16 vCPUs (AMD EPYC), summing to 5.2 min.", "r²SCAN relaxation in a fixed cell, 6 runs (cell with vacuum): from 16 s (15 atoms, 12 k-points, 5 steps) to 45 s (45 atoms, 10 k-points, 6 steps) on 16 vCPUs (AMD EPYC), summing to 2.7 min.", "r²SCAN single point, 7 runs: from 10 s (5 atoms, 96 k-points) to 28 s (30 atoms, 8 k-points, cell with vacuum) on 4 vCPUs (AMD EPYC), summing to 2.2 min.", "r²SCAN single point, 5 runs (cell with vacuum): from 12 s (30 atoms, 18 k-points) to 32 s (45 atoms, 12 k-points) on 16 vCPUs (AMD EPYC), summing to 1.7 min.", "r²SCAN single point with band energies, 3 runs (cell with vacuum): from 21 s (25 atoms, 16 k-points, bands at 28 k-points) to 66 s (45 atoms, 12 k-points, bands at 22 k-points) on 16 vCPUs (AMD EPYC), summing to 2.5 min.", "r²SCAN single point with band energies, 2 runs (5 atoms, bands at 1 k-point): 5 s (5×5×5 k-mesh) and 5 s (4×4×4 k-mesh) on 4 vCPUs (AMD EPYC).", "HSE06 single point with band energies (5 atoms, 5×5×5 k-mesh, bands at 7 k-points): 11 s on 16 vCPUs (AMD EPYC).", "HSE06 single point, 3 runs (cell with vacuum): from 17 s (15 atoms, 9 k-points) to 2.0 min (30 atoms, 8 k-points) on 16 vCPUs (AMD EPYC), summing to 3.2 min.", "Together these used 4.3 vCPU-hours.", "These runs were for 3 cuts of its faces together."]}}